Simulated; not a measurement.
{"step": "Ni(dmap)2* → Ni(CH3N(CH3)CH2C(CH3)O)(dmap)* + H*", "covered_by": "dmap*, 3 in the cell, or 1.8 a nm²", "abbreviations": {"dmap": "1-dimethylamino-2-propoxide, C5H12NO"}, "face": "NiAl(110)", "about": "Part of a network of reactions for the thermal atomic layer deposition of NiAl on itself. The slab was cut from the crystal at rev-vdW-DF2's lattice (a = 2.881 Å), and is 6.2 Å thick, with its lowest 50% of atoms held and Al and Ni outermost. In rev-vdW-DF2 it had the lowest surface energy of 8 endings of 5 low-index faces that aren't polar, each in its smallest cell, at chemical potentials midway between those of the film's equilibria with its two neighbouring solids. In rev-vdW-DF2's tests of this slab with Cl, CO and an adatom, a finer k-mesh than the energies' moved an energy of adsorption by up to 0.02 eV (1.2%), a wider cell (where the site was the same) by 0.01 eV (1.1%), and more held layers by 0.04 eV (2.9%), where the percentages are of those energies' mean size.", "method": "Plane-wave PAW DFT in our DFT code. rev-vdW-DF2 made the structures and vibrations, from starts that learned potentials proposed, and r²SCAN+rVV10, optB88-vdW and RPBE are single points on those structures. optB88-vdW is close kin to rev-vdW-DF2, so their agreement shows little. RPBE has no dispersion, so it binds large fragments too weakly, to the slab and to each other. A star marks what is adsorbed. Energies are electronic, with no zero-point energy unless they say so. PET-MAD ran with D3 dispersion. The slab is Al56Ni56, with its lowest 56 atoms held, in a cell of 1.64 nm² by 27.5 Å, with a dipole correction. Its k-mesh is 2×2 shifted for structures and 3×3 for energies, which are extrapolated from a Gaussian smearing of 0.2 eV. Each energy had a search for lower electronic states. rev-vdW-DF2's also tested for a magnet, and the other methods have spin only where it found one. In a bond or a structure the slab's atoms are marked (s) and the layer's (l), and z is from the slab's highest atom under the layer alone. Atoms count as bonded within 1.22 times the sum of their covalent radii plus 0.1 Å, and hollows of different stacking aren't told apart. Wavenumbers are with the slab held still, so by the reduced mass the stretch of a bond to one of its atoms is too low, by up to about half where that atom is much the lighter. The layer is held still too, so the stretch of a heavy atom's bond to one of its light atoms can be several times too low. The layer's copies are spectators, and whatever the equation names is added to them. Every structure has that same count, which stay whole on the slab but are arranged anew, and its energy is taken against the layer alone, as its own search arranged it, which needn't be the lowest way. What is added can squeeze the spectators into the rest of a small cell, which can cost more than on a wide face at this coverage. Only a metal atom that is added, bare or in a complex, may bond to spectators, and not if one of its ligands is their like. Any other bond to one counts as another species, and so as another step. Whether such a layer would form, or last at a process's temperature, isn't tested here. Each reactant and product is at its lowest found, in a cell of its own with the whole layer. But Ni(dmap)2* was sought by landing the free molecule, so a lower form may lie behind a barrier. A path may pass through such a form, and the values still count from the given one.", "the_layer_alone_in_rev-vdW-DF2": {"copies_by_their_bonds": {"N to 1 Al; O to 2 Al": 1, "N to 1 Al; O to 1 Al": 1, "N to 1 Al; O to 2 Al and 1 Ni": 1}}, "search": "The learned potential PET-MAD began 18 scans and 40 guesses with the bonds half made, tried tops in 112 further arrangements of the spectators, and refined the lowest. A further search put DFT's top on the clean face among the spectators. DFT tried only the lowest few paths, and a lower one may exist. Moves between sites, of the spectators too, are taken to be faster than the step.", "known_errors": ["Against 15 barriers of small molecules on Ru, Rh, Ir and NiAl, derived from measurements (three are those of functionals that match molecular beams, one of them RPBE), the mean absolute error was 0.41 eV (46% of the mean size) in rev-vdW-DF2, 0.50 (55%) in r²SCAN+rVV10, 0.35 (39%) in optB88-vdW and 0.16 (18%) in RPBE. On average rev-vdW-DF2 put the 7 from the gas 0.56 eV (77%) too low, the 5 splittings on the surface 0.29 eV (31%) too low and the 3 recombinations 0.28 eV (22%) too high. In rev-vdW-DF2, 29 differences between them of over 0.2 eV (0.87 on average) were 58% off, and 86% had the right sign. So rev-vdW-DF2 missed our pass mark (0.2 eV and 25%, with differences under 50% off and 85% right in sign). RPBE met it. Trends between faces are barely tested. No measured case had a halogen, a precursor or a large ligand, or was on Mo or a silicide.", "In all 26 whole reactions that were checked against tabulated enthalpies (of metal halides, carbonyls and RuO₄), all four methods put the way from the gaseous precursor to the film too far uphill, by a mean 1.6 to 1.9 eV a molecule (47% to 57% of the mean size). Their spread doesn't show this error, and how it's shared among the steps is unknown.", "That check is of clean faces. Among spectators only two values were checked, water's binding among O on Ru and CO's barrier to burning among O on Rh (with 0.44 of a layer, against the measured 0.5), and the mean absolute error was 0.18 eV (20% of the mean size) in rev-vdW-DF2, 0.33 (37%) in r²SCAN+rVV10, 0.18 (21%) in optB88-vdW and 0.27 (30%) in RPBE. These are too few for a pass.", "A lower arrangement may exist. A fragment that is no step's reactant has seldom had such a start.", "Of 161 random states and tops on covered faces, a search twice as long from another seed found one lower by over 0.1 eV for 29 (18%), by 1.12 eV at most, and only a higher one for 25. It found one for 1 of the 2 that had none.", "In 14 random cases with no spin in the narrower cells, VASP's r²SCAN+rVV10 gave the saddles' heights over their two ends within 0.008 eV of this program's on average (1.0% of their mean size), and 0.04 eV at worst."], "outcome": "The top is a saddle that was converged on DFT's forces, with a negative curvature along its mode. DFT relaxations from its two sides gave the structures before and after it. Those could stop at 0.05 eV/Å, so either may be a shelf and no true minimum.", "top_above_the_reactants_eV": {"covered": {"rev-vdW-DF2": 1.56, "r²SCAN+rVV10": 1.63, "optB88-vdW": 1.57, "RPBE": 2.26, "range": "0.70 eV, 40% of their mean size (0.07 eV without RPBE)"}, "clean": {"rev-vdW-DF2": 1.31, "r²SCAN+rVV10": 1.27, "optB88-vdW": 1.44, "RPBE": 1.71}}, "top_above_the_free_molecule_eV": {"covered": {"rev-vdW-DF2": 0.82, "r²SCAN+rVV10": 0.77, "optB88-vdW": 0.51, "RPBE": 2.82, "range": "2.31 eV, 188% of their mean size (0.31 eV without RPBE)", "signs": "agree"}, "clean": {"rev-vdW-DF2": -0.71, "r²SCAN+rVV10": -1.22, "optB88-vdW": -0.9, "RPBE": 1.42}}, "rise_of_the_top_from_the_clean_face_eV": {"rev-vdW-DF2": 1.53, "r²SCAN+rVV10": 2.0, "optB88-vdW": 1.41, "RPBE": 1.4, "range": "0.60 eV, 38% of their mean size (0.59 eV without RPBE)", "signs": "agree"}, "rates": {"about": "By transition-state theory, at kT/h over the highest in free energy of the top and the two sides, with no tunnelling, diffusion or count of equivalent paths. Where two fragments meet, a constant is per site, and is to be multiplied by both coverages. The adsorbate's atoms vibrate harmonically on a rigid slab, with imaginary modes and those under 50 cm⁻¹ raised to that, which understates the entropy of what is loosely bound. They leave out the layer's own vibrations and the entropy of its arrangements. The products apart have no energy here, so no rise to them is counted.", "°C": [200, 300, 400], "forward": {"rev-vdW-DF2_zero_point_change_to_the_top_eV": -0.19, "rev-vdW-DF2_prefactor_over_the_top_at_300_°C_per_s": "5.9e+12", "log10_rate_constant_per_s": {"rev-vdW-DF2": [-1.9, 0.8, 2.6], "r²SCAN+rVV10": [-2.6, 0.1, 2.1], "optB88-vdW": [-2.0, 0.6, 2.5], "RPBE": [-9.3, -5.4, -2.6], "range": [7.4, 6.2, 5.2], "range_without_RPBE": [0.7, 0.7, 0.5]}}, "from_the_gas": {"about": "Of an ideal gas that is trapped at every collision, and then either leaves or takes this step, on 15 sites a nm². It assumes a free way to where the path begins, which may be a ready hole in the layer, so the real chance may be orders of magnitude lower.", "collisions_per_site_and_s_at_10_Pa": [5000.0, 4500.0, 4200.0], "log10_chance_per_collision_if_the_way_in_is_free": {"rev-vdW-DF2": [-12.5, -11.1, -10.0], "r²SCAN+rVV10": [-12.0, -10.7, -9.7], "optB88-vdW": [-9.2, -8.3, -7.7], "RPBE": [-33.9, -28.7, -25.0], "range": [24.7, 20.4, 17.3], "range_without_RPBE": [3.3, 2.8, 2.3]}}}, "in_rev-vdW-DF2": {"apart": {"Ni(dmap)2*": "it lies clear of the slab"}, "along_the_path": {"before": {"eV_against_the_top_on_the_structures_mesh": -0.99, "parting_C6–H7_Å": 1.12, "bonded": "it lies clear of the slab"}, "top": {"eV_against_the_top_on_the_structures_mesh": 0.0, "parting_C6–H7_Å": 2.17, "bonded": "H to 1 Ni"}, "after": {"eV_against_the_top_on_the_structures_mesh": -0.06, "parting_C6–H7_Å": 2.96, "bonded": "H to 1 Al and 1 Ni"}}, "at_the_top": {"bonds_to_the_slab_Å": {"H7–Ni(s)": [1.55]}, "own_bonds_Å": {"C2–C6": 1.49, "Ni1–O8": 1.87, "C6–O8": 1.29, "C6–C9": 1.5, "Ni1–N12": 1.94, "C9–N12": 1.51, "N12–C13": 1.48, "N12–C17": 1.48, "C21–C25": 1.52, "Ni1–O27": 1.82, "C25–O27": 1.41, "C25–C28": 1.52, "Ni1–N31": 1.93, "C28–N31": 1.5, "N31–C32": 1.48, "N31–C36": 1.48}, "bader_charge_e": 0.07, "bader_charges_e": {"Ni1": 0.88, "C2": -0.0, "C6": 0.7, "O8": -1.09, "C9": 0.26, "N12": -0.9, "C13": 0.28, "C17": 0.29, "C21": 0.02, "C25": 0.56, "O27": -1.02, "C28": 0.28, "N31": -0.91, "C32": 0.29, "C36": 0.29}, "work_function_eV": {"the_layer_alone": 2.86, "with_it": 2.71}, "wavenumbers_cm-1": "311i 44 48 51 61 64 68 79 101 116 125 153 165 191 198 211 227 235 242 257 267 279 283 296 305 325 347 366 380 410 412 424 437 472 483 502 518 527 543 617 659 808 820 840 849 902 920 929 945 971 975 992 995 1014 1056 1068 1083 1086 1121 1122 1158 1163 1174 1199 1226 1231 1252 1261 1289 1302 1304 1331 1345 1350 1361 1379 1382 1394 1401 1403 1414 1420 1427 1429 1431 1435 1437 1441 1445 1446 1451 1453 1464 1552 2771 2826 2881 2898 2898 2904 2908 2928 2931 2935 2938 2993 2997 3004 3006 3011 3020 3027 3045 3046 3054 3059 3065", "to_the_nearest_spectators_Å": ["H3–H(l) 1.94", "H16–O(l) 2.33", "C2–C(l) 3.16"], "structure_Å": "Ni1 0.00 0.00 4.54; C2 -3.46 0.78 2.75; H3 -3.74 1.84 2.68; H4 -3.94 0.33 3.64; H5 -3.89 0.28 1.86; C6 -1.98 0.65 2.86; H7 -1.66 0.08 0.79; O8 -1.47 -0.38 3.45; C9 -1.05 1.82 2.81; H10 -1.56 2.78 2.59; H11 -0.27 1.68 2.04; N12 -0.35 1.86 4.14; C13 0.84 2.73 4.04; H14 1.37 2.71 5.00; H15 0.52 3.76 3.79; H16 1.49 2.34 3.24; C17 -1.26 2.38 5.19; H18 -2.17 1.76 5.24; H19 -0.74 2.34 6.15; H20 -1.55 3.42 4.96; C21 2.91 -0.49 7.30; H22 3.13 -1.31 8.00; H23 2.90 0.46 7.86; H24 3.70 -0.43 6.54; C25 1.55 -0.68 6.62; H26 0.78 -0.77 7.42; O27 1.27 0.41 5.78; C28 1.52 -1.93 5.76; H29 2.38 -1.91 5.08; H30 1.54 -2.88 6.33; N31 0.29 -1.87 4.91; C32 -0.88 -2.40 5.65; H33 -1.01 -1.86 6.60; H34 -0.74 -3.48 5.86; H35 -1.78 -2.27 5.03; C36 0.47 -2.64 3.66; H37 -0.44 -2.57 3.05; H38 0.69 -3.69 3.90; H39 1.30 -2.21 3.09; Ni(s) -1.79 0.69 -0.63; H(l) -4.67 3.42 2.05; O(l) 2.94 1.30 1.74; C(l) -4.07 -2.31 2.52"}}, "notes": ["Ni(dmap)2* is bound differently on the clean face (O to 1 Al (×2)), so the two faces' values are of unlike states.", "In RPBE the reactant lies above the free molecule at this structure, so barriers and rates from that state mean little there."], "run_times": ["a search for a fragment's layers with the learned potential PET-MAD (283 atoms): 6,608 s on 16 vCPUs (AMD EPYC).", "anneals by molecular dynamics, and relaxations with a learned potential, and not DFT (169 atoms): 116 s on one shared H100.", "relaxations with a learned potential, and not DFT (169 atoms): 2 s on one shared H100.", "rev-vdW-DF2 relaxation of a slab in our DFT code, 5 runs (169 atoms): 190 to 678 s each on 16 vCPUs (AMD EPYC).", "a run of our DFT code that needed more memory (169 atoms): 552 s on 16 vCPUs (AMD EPYC).", "rev-vdW-DF2 single point on a slab in our DFT code, with a search for lower electronic states, 2 runs (169 to 208 atoms): 221 to 1,245 s each on 32 vCPUs (AMD EPYC, Intel Xeon).", "a search for a fragment's poses with the learned potential PET-MAD (151 atoms): 1,405 s on 16 vCPUs (AMD EPYC).", "a search for a step's saddles with the learned potential PET-MAD, 3 runs (151 to 208 atoms): 1,856 to 5,567 s each on 16 vCPUs (AMD EPYC, Intel Xeon).", "a search for a fragment's poses among spectators with the learned potential PET-MAD (208 atoms): 2,196 s on 16 vCPUs (AMD EPYC).", "rev-vdW-DF2 search for a saddle and its ends in our DFT code, with the learned potential PET-MAD choosing the steps, 2 runs (208 atoms): 2,272 to 3,500 s each on 16 vCPUs (AMD EPYC).", "r²SCAN+rVV10 single point on a slab in our DFT code, with a search for lower electronic states (169 atoms): 610 s on 16 vCPUs (AMD EPYC).", "optB88-vdW single point on a slab in our DFT code, with a search for lower electronic states (169 atoms): 101 s on 16 vCPUs (AMD EPYC).", "RPBE single point on a slab in our DFT code, with a search for lower electronic states (169 atoms): 99 s on 16 vCPUs (AMD EPYC).", "rev-vdW-DF2 single point on a slab in our DFT code, with a search for lower electronic states (169 atoms): 57 s on 16 vCPUs (AMD EPYC).", "r²SCAN+rVV10 single point on a slab in our DFT code, with a search for lower electronic states (208 atoms): 344 s on 32 vCPUs (AMD EPYC).", "optB88-vdW single point on a slab in our DFT code, with a search for lower electronic states (208 atoms): 173 s on 32 vCPUs (Intel Xeon).", "RPBE single point on a slab in our DFT code, with a search for lower electronic states (208 atoms): 65 s on 32 vCPUs (AMD EPYC).", "rev-vdW-DF2 force constants of an adsorbate by finite differences in our DFT code, 7 runs (208 atoms): 1,249 to 5,239 s each on 16 vCPUs (AMD EPYC, Intel Xeon)."]}